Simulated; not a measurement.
{"formula": "TiNiPdIn", "space_group": "F-43m", "property": "Bader charges", "method": {"name": "r²SCAN, with Bader's analysis of the density", "program": "our DFT code", "known_error": "In our tests on over 100 crystals, our DFT code's and VASP's mean charges of an element differed by 0.01 e in the median, and by about 0.3 e at most, in perchlorates, where our DFT code's match a calculation with all the electrons."}, "notes": ["A Bader charge is not an oxidation state: in a salt it's usually smaller, and in an alloy it also counts how the atoms share the space.", "Our own script averages the atoms' charges, and gives any maximum of the density on a bond between two like atoms of a non-metal or metalloid to those atoms.", "Electrons between the atoms, as in an electride, count as an atom's unless the density has a maximum there."], "structure": {"cell": {"a": 6.251}, "sites": [["Ti", "4a", 0, 0, 0], ["Ni", "4c", 0.25, 0.25, 0.25], ["Pd", "4d", 0.75, 0.75, 0.75], ["In", "4b", 0.5, 0.5, 0.5]], "relaxed_in": "r²SCAN", "starting_structure": "a calculated one from the Open Quantum Materials Database"}, "values": {"mean_charges_e": {"Ti": 1.44, "Ni": -0.64, "Pd": -1.06, "In": 0.26}, "mean_basin_volumes_Å3": {"Ti": 10.4, "Ni": 15.2, "Pd": 19.0, "In": 16.5}}, "ground_state": {"method": "r²SCAN", "program": "our DFT code", "energy_above_hull_meV_per_atom": 72, "magnetic_order": "none"}, "run_times": {"this_property": ["Our DFT code, r²SCAN single point with Bader charges (4 atoms, 15×15×15 k-mesh): 16 s on 4 vCPUs (AMD EPYC)."]}}